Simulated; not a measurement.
{"formula": "Mg4In5", "space_group": "I4/mmm", "property": "electric field gradients and quadrupole couplings", "method": {"name": "r²SCAN", "program": "dft", "known_error": "In our tests on 74 crystals, 83 quadrupole couplings of various elements lay typically 10% from the measured ones, and within 25% four times in five, though small ones can be far off."}, "notes": ["The gradients are for atoms at rest. Vzz is the tensor's principal value of largest size. A coupling is the size of eQVzz/h, for the isotope's tabulated quadrupole moment Q (Stone, IAEA, INDC(NDS)-0833, 2021). A site's number counts its element's sites in the structure's order.", "Spin–orbit coupling is left out, which can move the gradients at and beside In. In our tests it moved some heavy elements' by next to nothing, and Bi's in Bi₂Se₃ by over half."], "caution": "Some of these results are doubtful; see the notes after them.", "values": {"sites": {"Mg": {"Vzz_1e21_V_per_m2": -0.13, "asymmetry": 0.07, "isotope": "25Mg", "quadrupole_coupling_size_MHz": 0.618, "highest_NQR_line_MHz": 0.185}, "In1": {"Vzz_1e21_V_per_m2": 5.18, "asymmetry": 0.0, "Vzz_axis": "along c", "isotope": "115In", "quadrupole_coupling_size_MHz": 96.7, "highest_NQR_line_MHz": 16.1}, "In2": {"Vzz_1e21_V_per_m2": 2.78, "asymmetry": 0.34, "Vzz_axis": "at right angles to c", "isotope": "115In", "quadrupole_coupling_size_MHz": 51.8, "highest_NQR_line_MHz": 8.56}}}, "structure": {"cell": {"a": 9.578, "c": 4.608}, "sites": [["Mg", "8i", 0.3319, 0, 0], ["In", "2a", 0, 0, 0], ["In", "8h", 0.3304, 0.3304, 0]], "relaxed_in": "r²SCAN", "starting_structure": "a calculated one from the Alexandria database"}, "ground_state": {"method": "r²SCAN", "program": "dft", "energy_above_hull_meV_per_atom": 44, "magnetic_order": "none"}, "notes_on_the_results": {"notes": ["At In1, a coarser mesh of k-points changes the gradient by 7%.", "By Löwdin's projections, In1's p orbital along the axis of Vzz holds 0.60 electrons, and the two across it 0.82 each on average; In2's p orbital along the axis of Vzz holds 0.70 electrons, and the two across it 0.88 each on average. These counts move charge from anions to cations, so they compare only between sites with like neighbours, and to about 0.03 electron. In our tests such counts followed large changes of a gradient, but not always those of about 10%.", "At Mg, a coarser mesh of k-points may change the gradient by up to a quarter, or by 0.04 × 10²¹ V/m² where it is small."]}, "run_times": {"this_property": ["r²SCAN single point with electric field gradients, 2 runs (9 atoms): 9 s (1,029 k-points) and 11 s (2,187 k-points) on 16 vCPUs (AMD EPYC).", "r²SCAN single point (9 atoms, 648 k-points): 23 s on 4 vCPUs (AMD EPYC).", "Together these used 6.9 vCPU-minutes."]}}